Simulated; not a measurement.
{"formula": "BaAl2Se4", "space_group": "I4/m", "property": "refractive index and optical absorption", "method": {"name": "r²SCAN+rVV10 by independent particles, moved to HSE06's gap, without excitons, local fields, phonons or spin–orbit coupling", "program": "dft", "known_error": "In our tests on 54 crystals with direct gaps over 1.2 eV, it missed the refractive index measured below the gap by 3% on average, while Abbe numbers were about a quarter too high, and absorption near the edge was often only half the measured."}, "notes": ["The onsets share the error of HSE06's gap. In our tests on 150 semiconductors to which it gave 1 to 4 eV, HSE06 missed the measured gap by 0.3 eV on average, and was up to about 1 eV too narrow in ionic ones.", "Coordinates of k are in the reciprocal axes of the conventional cell.", "The remaining notes are on the crystal's structure and ground state.", "The gap in r²SCAN+rVV10 is typically 20 to 30% too narrow, by our tests."], "values": {"refractive_index_at_long_wavelengths": 2.28, "electronic_permittivity": 5.21, "refractive_index_at_589_nm": 2.38, "refractive_index_at_589_nm_by_polarisation": {"across c": 2.36, "along c": 2.43}, "birefringence_at_long_wavelengths": 0.054, "birefringence_at_589_nm": 0.065, "abbe_number": 17, "onset_of_direct_absorption_at_1_per_μm_eV": 3.66, "onset_above_band_gap_eV": 0.11, "onset_of_direct_absorption_at_10_per_μm_eV": 4.43, "direct_absorption_at_589_nm_per_μm": 0, "efficiency_of_an_ideal_solar_cell_0.5_μm_thick_by_direct_absorption_percent": 0.6}, "structure": {"cell": {"a": 8.082, "c": 5.959}, "sites": [["Ba", "2a", 0, 0, 0], ["Al", "4d", 0, 0.5, 0.25], ["Se", "8h", 0.1895, 0.3671, 0]], "relaxed_in": "r²SCAN+rVV10", "starting_structure": "a calculated one from the Alexandria database"}, "ground_state": {"method": "r²SCAN+rVV10", "program": "dft", "energy_above_hull_meV_per_atom": 61, "magnetic_order": "none"}, "notes_on_the_results": {"notes": ["Every transition is moved up by 0.49 eV, which makes the least direct gap 3.63 eV, as in HSE06. The band gap in HSE06 is 3.55 eV, and without phonons nothing is absorbed between the two.", "The transition across r²SCAN+rVV10's least direct gap, at a point near k = (0.43, 0.54, 0), is weak: its Kane energy 2|p|²/m is 0.82 eV, as a mean over polarisations (1.2 across c and 0.00 along c). The first transition at that point whose mean Kane energy is 1 eV or more lies 1.47 eV higher.", "Some polarisation reaches 1 per μm at 3.64 eV, and at 4.06 eV all of them do, a spread of 0.41 eV. By axis, it is first reached at 3.64 eV across c and 4.06 eV along c.", "Up to 11 eV, the mean ε₂, smoothed by 0.1 eV, has a peak of 9.4 at 6.1 eV.", "The remaining notes are on the crystal's structure and ground state.", "The crystal lies 61 meV per atom above another structure of this formula, one from the Materials Project in space group Cccm."]}, "run_times": {"this_property": ["HSE06 single point with band energies (7 atoms, 45 k-points, bands at 6 k-points): 12 s on 16 vCPUs (AMD EPYC).", "r²SCAN+rVV10 single point with independent-particle optics (7 atoms, 96 k-points, 48-point k-mesh for the optics, 81 bands, k·p interpolation between the k-points): 28 s on 4 vCPUs (AMD EPYC).", "r²SCAN+rVV10 single point with independent-particle optics (7 atoms, 96 k-points, 1 k-point for the optics, 21 empty bands): 20 s on 4 vCPUs (AMD EPYC).", "Together these used 6.4 vCPU-minutes."]}}